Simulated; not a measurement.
{"formula": "FrCuPaSe3", "space_group": "Cmcm", "property": "relaxed structure and formation energy", "method": {"name": "r²SCAN+rVV10", "program": "dft", "known_error": "On compounds of Pa to Cm in our tests, with or without rVV10, it missed over 50 measured formation enthalpies by 0.07 to 0.08 eV per atom and 147 volumes by 2.2% on average."}, "notes": ["A learned potential took the relaxation's first steps, and DFT finished it. No distortion of lower symmetry was looked for, except any that an order of spins or orbitals brings, so the crystal may be unstable against one.", "The values with spin–orbit coupling rest on a further run, with no atom moved and the spins started along c. All the others leave it out. With Pa to Cm we haven't tested the coupling's effect on the formation energy against measurement, and it can differ much between functionals and between programs.", "The hull is built from a list of measured and predicted phases of these elements, in the same method. Most of those were relaxed by a learned potential and then loosely by DFT, which in a few left the potential's cell as it was.", "A label such as Se1 counts that element's sites, in the structure's order.", "Our list of phases has no other structure of this formula, so none was compared.", "Nearly all the compounds of Fr from which the hull is built are copies of like elements' compounds, so a missing competing phase is likelier than usual.", "Few compounds of Pa have been made, so a missing competing phase is likelier than usual.", "A partly filled 5f shell has several states in r²SCAN, and a calculation can end in one that is up to 0.1 eV per atom above the lowest, with another gap and another ranking of the magnetic orders.", "The moments on protactinium are the spins alone, without the orbital moment, which opposes the spin and is usually as large or larger. The real moments on protactinium, and their order, may be quite different, or they may vanish.", "Francium and protactinium have no stable isotopes, so this crystal is radioactive.", "Its gap is called direct or indirect in the zone of the magnetic cell, which is twice as large as the crystal's primitive cell and folds its bands. r²SCAN puts the filled 5f levels of protactinium too high and the empty ones too low, so the real gap may be much wider than r²SCAN's.", "With spin–orbit coupling a gap in r²SCAN+rVV10 is usually too narrow, so it needn't be nearer the real one than the gap without.", "r²SCAN+rVV10 can choose the wrong magnetic order, or give one to a crystal that really has none."], "caution": "Some of these results are doubtful; see the notes after them.", "values": {"formation_energy_eV_per_atom": -1.364, "energy_above_hull_meV_per_atom": 0, "band_gap_eV": 0.78, "gap_is_direct": true, "least_direct_gap_eV": 0.78, "density_g_per_cm3": 6.93, "volume_Å3_per_atom": 30.13, "magnetic_order": "antiferromagnetic", "kind_of_order_is_decided_in_this_method": true, "net_moment_μB_per_formula_unit": 0.0, "formation_energy_with_spin_orbit_eV_per_atom": -1.361, "band_gap_with_spin_orbit_eV": 0.63, "dimensions_of_bonding": 3, "is_polar": false, "nearest_neighbours_Å": {"Cu–Se": 2.44, "Pa–Se": 2.84, "Fr–Se": 3.65}, "neighbours": {"Fr": "8 Se (2 at 3.65, 4 at 3.71 and 2 at 3.91 Å)", "Cu": "4 Se (2 at 2.44 and 2 at 2.52 Å) [CuSe₄ tetrahedron, angles 108 to 114°]", "Pa": "6 Se (2 at 2.84 and 4 at 2.87 Å) [PaSe₆ octahedron]", "Se1": "2 Cu at 2.52 Å (112° apart), 2 Pa at 2.84 Å and 2 Fr at 3.65 Å", "Se2": "1 Cu at 2.44 Å, 2 Pa at 2.87 Å and 3 Fr (2 at 3.71 and 1 at 3.91 Å)"}, "shortest_distances_of_other_pairs_Å": {"Cu–Pa": 3.46}, "lowest_mixture_of_other_formulas": [{"formula": "FrPaSe3", "space_group": "Pm-3m", "share_of_atoms": 0.833, "formation_energy_eV_per_atom": -1.614, "structure_is_by_analogy": true}, {"formula": "Cu", "share_of_atoms": 0.167}], "energy_above_that_mixture_meV_per_atom": -19}, "structure": {"cell": {"a": 4.169, "b": 16.046, "c": 10.808}, "sites": [["Fr", "4c", 0, 0.2589, 0.25], ["Cu", "4c", 0, 0.5336, 0.25], ["Pa", "4a", 0, 0, 0], ["Se", "4c", 0, 0.9458, 0.25], ["Se", "8f", 0, 0.3836, 0.5604]], "relaxed_in": "r²SCAN+rVV10", "before_relaxation": {"source": "a guess, made by putting other elements into another crystal's structure, with its cell estimated from like compounds, by learned potentials and a fit to DFT's volumes", "space_group": "Cmcm", "cell": {"a": 4.192, "b": 16.341, "c": 10.852}, "sites": [["Fr", "4c", 0, 0.2571, 0.25], ["Cu", "4c", 0, 0.5312, 0.25], ["Pa", "4a", 0, 0, 0], ["Se", "4c", 0, 0.9424, 0.25], ["Se", "8f", 0, 0.3851, 0.5627]]}}, "notes_on_the_results": {"notes": ["Through its 4 Se, Cu shares edges with 4 Pa, and corners with 2 Cu (Cu–Se–Cu 112°). Through its 6 Se, Pa shares edges with 4 Cu and 2 Pa, and corners with 2 Pa (Pa–Se–Pa 144°). That count leaves out Fr.", "The formation energy is relative to bcc Fr (a calculated form, as the solid has never been made), fcc Cu, tetragonal Pa and trigonal Se.", "The relaxed crystal is itself among the listed phases, one built by analogy with a form of CsCuUSe₃.", "Spin–orbit coupling changes the gap by at most a third, and on average narrows the direct gaps by under a third of the least one, so the bands are taken not to be inverted by it. Its band edges weren't searched for again with spin–orbit coupling, so its gap with that may be too wide."]}, "run_times": {"relaxation_and_ground_state": ["The learned potential PET-MAD, first guess at the structure, which DFT may not use (12 atoms): 12 s on 4 vCPUs (AMD EPYC).", "r²SCAN+rVV10 single point, 2 runs (12 atoms): 57 s (120 k-points, light settings) and 2.0 min (48 k-points, spin-polarised) on 4 vCPUs (Intel Xeon).", "r²SCAN+rVV10 single point, 14 runs (spin-polarised): from 20 s (12 atoms, 108 k-points, light settings) to 12 min (24 atoms, 90 k-points, light settings) on 16 vCPUs, summing to 31 min.", "r²SCAN+rVV10 single point (24 atoms, 60 k-points, spin-polarised): 6.7 min on 32 vCPUs (Intel Xeon).", "r²SCAN+rVV10 relaxation, 2 runs (spin-polarised): 1.8 min (12 atoms, 120 k-points, 7 steps) and 14 min (24 atoms, 36 k-points, 6 steps) on 16 vCPUs.", "r²SCAN+rVV10 single point with band energies, 2 runs (24 atoms, 60 k-points, spin-polarised): 9.1 min (bands at 76 k-points) and 9.6 min (bands at 30 k-points) on 32 vCPUs (Intel Xeon).", "r²SCAN+rVV10 single point with band energies (24 atoms, 16 k-points, bands at 17 k-points, spin-polarised): 12 min on 16 vCPUs (Intel Xeon).", "r²SCAN+rVV10+SOC single point with band energies (24 atoms, 16 k-points, bands at 17 k-points): 98 min on 16 vCPUs (Intel Xeon).", "Together these used 56 vCPU-hours."]}}